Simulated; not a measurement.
{"formula": "LiAgBr2", "space_group": "P3m1", "property": "refractive index and optical absorption", "method": {"name": "r²SCAN+rVV10 by independent particles, moved to HSE06's gap, without excitons, local fields, phonons or spin–orbit coupling", "program": "dft", "known_error": "In our tests on 54 crystals with direct gaps over 1.2 eV, it missed the refractive index measured below the gap by 3% on average, while Abbe numbers were about a quarter too high, and absorption near the edge was often only half the measured."}, "notes": ["The onsets share the error of HSE06's gap. In our tests on 80 compounds of Cu or Ag, HSE06 missed the measured gap by 0.35 eV on average, and was usually too narrow.", "The remaining notes are on the crystal's structure and ground state.", "r²SCAN+rVV10 puts Cu's and Ag's filled d levels too high, so such a compound's gap is typically 1 to 2 eV too narrow, and can close."], "caution": "Some of these results are doubtful; see the notes after them.", "structure": {"cell": {"a": 4.219, "c": 7.006}, "sites": [["Li", "1a", 0, 0, 0], ["Ag", "1b", "1/3", "2/3", 0.4797], ["Br", "1a", 0, 0, 0.6419], ["Br", "1b", "1/3", "2/3", 0.102]], "relaxed_in": "r²SCAN+rVV10", "starting_structure": "a calculated one from the Open Quantum Materials Database"}, "values": {"refractive_index_at_long_wavelengths": 1.82, "electronic_permittivity": 3.31, "refractive_index_at_589_nm": 1.86, "refractive_index_at_589_nm_by_polarisation": {"across c": 1.85, "along c": 1.88}, "birefringence_at_long_wavelengths": 0.028, "birefringence_at_589_nm": 0.029, "abbe_number": 25, "onset_of_direct_absorption_at_1_per_μm_eV": 3.48, "onset_above_band_gap_eV": 0.04, "onset_of_direct_absorption_at_10_per_μm_eV": 5.63, "direct_absorption_at_589_nm_per_μm": 0, "efficiency_of_an_ideal_solar_cell_0.5_μm_thick_by_direct_absorption_percent": 1.3}, "ground_state": {"method": "r²SCAN+rVV10", "program": "dft", "energy_above_hull_meV_per_atom": 50, "magnetic_order": "none"}, "notes_on_the_results": {"notes": ["Every transition is moved up by 0.91 eV, which makes the least direct gap 3.44 eV, as in HSE06. That is also its band gap.", "The transition across r²SCAN+rVV10's least direct gap, at Γ, is allowed: its Kane energy 2|p|²/m is 2.20 eV, as a mean over polarisations (3.3 across c and 0.00 along c). That is summed over the 2 transitions within about 0.03 eV of the lowest.", "Some polarisation reaches 1 per μm at 3.46 eV, and at 3.79 eV all of them do, a spread of 0.33 eV. By axis, it is first reached at 3.46 eV across c and 3.79 eV along c.", "Up to 10 eV, the mean ε₂, smoothed by 0.1 eV, has a peak of 1.9 at 6.4 eV.", "Spin–orbit coupling, which is left out, narrows the band gap by 0.07 eV, and may move the onsets by as much."]}, "run_times": {"this_property": ["HSE06 single point (4 atoms, 144 k-points): 13 s on 16 vCPUs (Intel Xeon).", "r²SCAN+rVV10 single point with independent-particle optics (4 atoms, 196 k-points, 39 bands, k·p interpolation between the k-points): 24 s on 4 vCPUs (Intel Xeon).", "r²SCAN+rVV10 single point with independent-particle optics (4 atoms, 196 k-points, 1 k-point for the optics, 10 empty bands): 15 s on 4 vCPUs (Intel Xeon).", "Together these used 6.1 vCPU-minutes."]}}